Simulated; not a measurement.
{"step": "H in the O vacancy + H on a nearby anion → the vacancy + H₂, in a cell of charge +2", "site": "a vacancy of O", "place": "5.8 Å into the amorphous HfO₂ from interface 1, amorphous InGa₃Zn₂O₈ under amorphous HfO₂", "stack": "amorphous HfO₂ on amorphous InGa₃Zn₂O₈", "series": ["the reactions of one O vacancy (at O221, a vacancy of O) in a stack of amorphous HfO₂ on amorphous InGa₃Zn₂O₈, by the reagent", "the step H in the O vacancy + H on a nearby anion → the vacancy + H₂, in a cell of charge +2, at the O vacancy of amorphous HfO₂ in a stack of amorphous HfO₂ on amorphous InGa₃Zn₂O₈, by its depth at interface 1, amorphous InGa₃Zn₂O₈ under amorphous HfO₂", "H in the O vacancy + H on a nearby anion → the vacancy + H₂, in a cell of charge +2, at the vacancy that O221 leaves in a stack of amorphous HfO₂ on amorphous InGa₃Zn₂O₈, and in stacks made from the same glass, by the channel's share of In among In and Ga"], "model": "The clean cell has 260 atoms and is 11.0 × 11.0 Å in the plane. It repeats 14 Å of amorphous InGa₃Zn₂O₈ and 12 Å of amorphous HfO₂, with no vacuum. The periodic stack has 14 Å of amorphous InGa₃Zn₂O₈ and 12 Å of amorphous HfO₂, with two abrupt interfaces and no hydrogen. Both glasses were melted and quenched together, with walls to keep their cations from mixing, on the learned potential NEP89, and then annealed on the learned potential PET-MAD, while a restraint kept the layers from polarising along the normal. This one was chosen from 8 that r²SCAN relaxed, by their energies, gaps, built-in fields and odd coordinations. It was quenched as InGaZnO₄, and Ga then replaced half of the In, evenly in depth and on the sites with fewer neighbours. r²SCAN aged it by keeping whichever of 601 local disturbances lowered it, and relaxed its atoms and its period at a fixed area. The glass rearranged on that replacement, with atoms moving by up to 2.3 Å, so a site may have other neighbours than in the InGaZnO₄ stack. It is one model of many possible local structures.", "method": "Plane-wave PAW DFT in our DFT code, with waves that fade out about a cutoff of 510 eV and end at 561, the one k-point (¼, ¼, ¼) and 0.01 eV of Gaussian smearing. A model of springs sketched routes for this step, with its possible partners and the sides from which they meet. A learned potential followed those, and proposed 3 routes. The meta-GGA r²SCAN took a single point at each one's top, and relaxed the ends of each, with all atoms free in a fixed lattice. It ran a climbing-image nudged elastic band of five inner images on 1 of them. The screened hybrid HSE06 then relaxed that route's ends and band again. The values in the double range-separated hybrid HISS are single points on HSE06's structures. A charge's periodic images are removed by this study's own solution of Komsa and Pasquarello's model for layered dielectrics. A band edge is the bulk's in the same functional, lined up by the potential in its layer. Every functional's start, top and end were solved with a search for lower electronic states. This is one step at one site of one model, and another mechanism can be lower. The energies have no vibrations, tunnelling or temperature.", "known_errors": "Against 10 measured activation energies of H₂'s reaction with dangling bonds and of the H's loss, with zero-point terms, HSE06 was 0.35 eV off on average (16% of their size). That missed our marks, but beat predicting no change between like cases. The others' mean misses were: HISS 0.36 eV (17%), r²SCAN 0.39 eV (18%). At the Si and Ge of a channel, its barriers counted from H₂ in the gas were on average 0.33 eV too low (21%), and its energies to free an H atom 0.48 eV too high (18%). Some of the measured barriers count from H₂ dissolved in the oxide, which could move that first error by 0.1 eV (6%) either way. Those are all in Si, SiGe, SiC or SiO₂, and no other material's, passivant's or step's energy was checked. In 162 cases drawn at random, a wider search from another seed found a top over 0.1 eV lower in r²SCAN for 11, by up to 1.05 eV (65% of its barrier). In 124 cases, VASP's r²SCAN barrier on the same structures differed by 0.01 eV on average (0.9%).", "conventions": "The reaction energy is the end's less the start's. Each is this route's own local minimum, with the reactants or the products side by side, and their lowest form can lie well under it. Atoms keep their numbers in the clean stack, but for added ones and the site's own H, which follow those, and z runs across the layers. Each near atom is given in one periodic image, so a bond may cross the cell's edge. An IAO charge is an atom's charge in our DFT code's intrinsic atomic orbitals. This thin cell's gap is wider than the bulk's, so it can hold a carrier on atoms that it would leave in a thick layer.", "bonds_in_HSE06": {"broken": ["O64–Hf173", "O131–H262", "Hf167–H261"], "formed": ["Hf164–H262", "H261–H262"]}, "barrier_eV": {"HSE06": 0.73, "HISS": 0.86, "r²SCAN": 0.61}, "reverse_barrier_eV": {"HSE06": 0.37, "HISS": 0.42, "r²SCAN": 0.37}, "reaction_energy_eV": {"HSE06": 0.37, "HISS": 0.43, "r²SCAN": 0.24}, "agreement_of_the_functionals": {"spread_of_the_barrier": "0.25 eV, or 34% of HSE06's barrier", "all_give_the_reaction_energy_one_sign": true}, "paths": {"HSE06": {"distance_along_it_angstrom": [0.0, 0.33, 0.69, 1.06, 1.41, 1.96, 2.51], "uncorrected_energy_eV": [0.0, 0.02, 0.11, 0.34, 0.74, 0.46, 0.37], "lengths_angstrom": {"O64–Hf173": [2.55, 2.67, 2.74, 2.81, 2.83, 2.86, 2.94], "O131–H262": [0.97, 0.97, 0.98, 1.02, 1.36, 1.93, 2.23], "Hf164–H261": [2.03, 2.03, 2.0, 1.99, 2.12, 2.26, 2.3], "Hf164–H262": [2.97, 2.9, 2.83, 2.76, 2.61, 2.37, 2.27], "Hf167–H261": [2.19, 2.23, 2.44, 2.7, 2.8, 2.9, 3.09], "Hf176–H261": [2.97, 2.95, 2.88, 2.8, 2.7, 2.67, 2.8], "H261–H262": [2.13, 1.96, 1.69, 1.33, 0.93, 0.77, 0.76]}}, "r²SCAN": {"distance_along_it_angstrom": [0.0, 0.45, 0.87, 1.33, 1.72, 2.09, 2.48], "uncorrected_energy_eV": [0.0, 0.04, 0.21, 0.61, 0.42, 0.29, 0.24], "lengths_angstrom": {"O64–Hf173": [2.61, 2.71, 2.78, 2.82, 2.84, 2.88, 2.94], "O131–H262": [0.97, 0.98, 1.0, 1.35, 1.78, 2.05, 2.23], "Hf164–H261": [2.04, 2.03, 2.0, 2.12, 2.22, 2.28, 2.31], "Hf164–H262": [2.98, 2.87, 2.8, 2.63, 2.45, 2.31, 2.27], "Hf167–H261": [2.18, 2.3, 2.6, 2.79, 2.85, 2.95, 3.09], "Hf176–H261": [2.94, 2.89, 2.8, 2.68, 2.66, 2.68, 2.78], "H261–H262": [2.13, 1.85, 1.49, 0.95, 0.78, 0.77, 0.76]}}}, "hydrogen's_vibrations_in_r²SCAN": {"moving_atoms_with_all_others_held": ["H261", "H262"], "harmonic_modes_per_cm": {"start": [553, 754, 918, 1034, 1259, 3536], "top": ["642i", 606, 914, 1215, 1488, 1806], "end": [368, 462, 532, 697, 1069, 4082]}, "zero_point_energy_to_add_eV": {"barrier": {"H": -0.126, "D": -0.089}, "reverse_barrier": {"H": -0.073, "D": -0.052}, "reaction_energy": {"H": -0.052, "D": -0.037}}}, "rates": {"about": "Estimates as (kT/h) exp(−barrier/kT), with any zero-point term above, and with no entropy or tunnelling. They are for atoms that already lie as at that end, so the supply of a reactant isn't in them. A barrier under 0.15 eV has none, nor has a path with no top between its ends, or an end that is held or that lies over a dip. The isotope ratio is from the harmonic partition functions of the modes above. An error of 0.1 eV is a factor of 18 at 125 °C, and of 6 at 400 °C.", "forward at 125 °C": {"log10_per_second": {"HSE06": 5.3, "HISS": 3.6, "r²SCAN": 6.8}, "spread_in_decades": 3.2, "rate_over_that_with_D_for_every_moving_H": 3.3}, "forward at 400 °C": {"log10_per_second": {"HSE06": 8.6, "HISS": 7.7, "r²SCAN": 9.5}, "spread_in_decades": 1.8, "rate_over_that_with_D_for_every_moving_H": 2.2}, "reverse at 125 °C": {"log10_per_second": {"HSE06": 9.2, "HISS": 8.5, "r²SCAN": 9.2}, "spread_in_decades": 0.7, "rate_over_that_with_D_for_every_moving_H": 2.7}, "reverse at 400 °C": {"log10_per_second": {"HSE06": 10.9, "HISS": 10.5, "r²SCAN": 10.9}, "spread_in_decades": 0.4, "rate_over_that_with_D_for_every_moving_H": 2.2}}, "electrons_in_HSE06": {"gap of amorphous InGa₃Zn₂O₈, eV": 2.86, "start": {"iao_charges": {"H261": -0.34, "H262": 0.38, "Hf164": 1.53, "Hf167": 1.5, "Hf176": 1.56, "O131": -0.77}, "localised orbitals over the valence edge of amorphous InGa₃Zn₂O₈": [{"eV": 0.2, "spin": "both", "filling": 1.0, "largest_shares": {"H261": 0.37, "O201": 0.09, "O254": 0.06}}]}, "top": {"iao_charges": {"H261": -0.22, "H262": 0.23, "Hf164": 1.54, "Hf167": 1.55, "Hf176": 1.55, "O131": -0.8}}, "end": {"iao_charges": {"H261": 0.03, "H262": 0.06, "Hf164": 1.53, "Hf167": 1.55, "Hf176": 1.54, "O131": -0.81}}}, "ends_in_HSE06": {"start": [{"atom": "H261", "bonds_angstrom": {"Hf164": 2.034, "Hf167": 2.189}, "bond_angles_degrees": [114.2]}, {"atom": "H262", "bonds_angstrom": {"O131": 0.968}}, {"atom": "Hf164", "bonds_angstrom": {"H261": 2.034, "O88": 2.04, "O248": 2.05, "O117": 2.188, "O198": 2.223, "O201": 2.311, "O73": 2.327}}, {"atom": "Hf167", "bonds_angstrom": {"O254": 2.056, "O92": 2.068, "O139": 2.07, "O201": 2.087, "O243": 2.181, "H261": 2.189, "O246": 2.395}}, {"atom": "Hf176", "bonds_angstrom": {"O216": 2.051, "O254": 2.061, "O208": 2.065, "O126": 2.066, "O138": 2.068, "O131": 2.241}}, {"atom": "O131", "bonds_angstrom": {"H262": 0.968, "Hf176": 2.241, "Hf165": 2.355, "Hf159": 2.361}, "bond_angles_degrees": [92.1, 93.6, 100.9, 105.7, 117.5, 148.6]}], "end": [{"atom": "H261", "bonds_angstrom": {"H262": 0.763}}, {"atom": "H262", "bonds_angstrom": {"H261": 0.763, "Hf164": 2.265}, "bond_angles_degrees": [83.1]}, {"atom": "Hf164", "bonds_angstrom": {"O248": 2.034, "O88": 2.054, "O198": 2.106, "O117": 2.134, "O73": 2.161, "H262": 2.265, "O201": 2.311}}, {"atom": "Hf167", "bonds_angstrom": {"O254": 2.034, "O92": 2.034, "O139": 2.063, "O201": 2.096, "O243": 2.112, "O246": 2.292}}, {"atom": "Hf176", "bonds_angstrom": {"O208": 2.061, "O138": 2.076, "O254": 2.082, "O216": 2.099, "O126": 2.111, "O131": 2.118}}, {"atom": "O131", "bonds_angstrom": {"Hf159": 2.076, "Hf176": 2.118, "Hf165": 2.263}, "bond_angles_degrees": [95.4, 103.8, 154.9]}]}, "near_atoms_in_HSE06_angstrom": {"start": {"H262": [-0.74, 0.02, -0.31], "H261": [1.1, -1.04, -0.11], "O131": [-1.25, 0.43, 0.4], "O198": [0.22, 1.4, -1.59], "Hf176": [-0.56, -0.54, 2.3], "Hf164": [1.85, -0.11, -1.75], "O254": [-0.65, -2.3, 1.22], "O201": [0.31, -1.77, -2.21], "Hf159": [-1.56, 2.4, -0.86], "Hf167": [0.19, -2.99, -0.52], "O126": [1.43, -0.92, 2.69], "O208": [0.08, 1.36, 2.81], "O248": [3.07, 0.97, -0.51], "O187": [-2.98, -1.04, -1.2], "Hf165": [-3.48, -0.27, 0.68], "O138": [-2.6, -0.27, 2.49], "O140": [-3.44, 1.67, -0.12], "O202": [3.62, -1.35, 1.03], "O88": [3.29, -1.54, -1.58], "O64": [-0.31, 4.0, -1.5], "O92": [1.8, -3.71, 0.55], "O217": [-1.8, 3.6, 0.86], "Hf166": [2.42, -2.61, 2.13], "O216": [-1.0, -1.91, 3.76], "O73": [2.65, 1.73, -2.93], "O243": [-1.63, -3.91, -1.3], "O117": [2.25, -0.87, -3.77], "O246": [-0.49, -4.89, 0.76], "O139": [0.82, -4.62, -1.62], "Hf180": [1.31, 5.14, 0.01], "O94": [0.62, 0.09, 5.21], "Hf173": [-0.6, -5.02, -3.07]}, "top, those over 0.1 Å from the start": {"H262": [0.0, 0.0, 0.0], "H261": [0.83, -0.44, -0.03], "O131": [-1.18, 0.52, 0.44], "O198": [0.25, 1.36, -1.7], "Hf164": [1.88, -0.01, -1.81], "O201": [0.42, -1.79, -2.12], "Hf159": [-1.51, 2.24, -0.8], "Hf167": [0.11, -3.1, -0.53], "O64": [-0.25, 3.87, -1.35], "Hf180": [1.26, 5.05, -0.02]}, "end, those over 0.1 Å from the start": {"H262": [0.69, -0.16, -0.02], "H261": [1.35, -0.41, 0.28], "O131": [-1.34, 0.54, 0.54], "O198": [0.28, 1.29, -1.66], "Hf176": [-0.63, -0.48, 2.26], "Hf164": [1.94, 0.01, -1.9], "O201": [0.47, -1.76, -2.08], "Hf159": [-1.51, 2.15, -0.75], "Hf167": [0.11, -3.12, -0.53], "O138": [-2.68, -0.38, 2.55], "O140": [-3.52, 1.65, -0.21], "O202": [3.52, -1.32, 0.97], "O64": [-0.24, 3.79, -1.29], "O217": [-1.94, 3.56, 0.87], "O139": [0.74, -4.74, -1.65], "Hf180": [1.23, 5.01, -0.02], "Hf173": [-0.64, -4.96, -3.14]}}, "run_times": ["r²SCAN relaxation in our DFT code (260 atoms): 227 s on 16 vCPUs (AMD EPYC).", "r²SCAN single point with a search for lower states in our DFT code, 4 runs (260 to 261 atoms): 177 to 349 s each on 32 vCPUs (AMD EPYC, Intel Xeon).", "sketches of the reaction's routes from a model of springs, 2 runs: 6 to 7 s each on 2 vCPUs (AMD EPYC).", "searches for saddles and their ends with a learned potential, and not DFT, 2 runs (261 atoms): 23 to 27 s each on one shared H100.", "r²SCAN single point in our DFT code, 8 runs (261 atoms): 82 to 173 s each on 16 vCPUs (AMD EPYC, Intel Xeon).", "r²SCAN relaxation of a reaction's end in our DFT code, 18 runs (261 atoms): 139 to 377 s each on 16 vCPUs (AMD EPYC, Intel Xeon).", "r²SCAN elastic band in our DFT code, 3 runs (261 atoms): 586 to 1,481 s each on 32 vCPUs (AMD EPYC, Intel Xeon).", "HSE06 relaxation in our DFT code (260 atoms): 405 s on 32 vCPUs (AMD EPYC).", "HSE06 single point with a search for lower states in our DFT code (260 atoms): 1,134 s on 32 vCPUs (AMD EPYC).", "HSE06 relaxation of a reaction's end in our DFT code, 2 runs (261 atoms): 25 to 36 s each on one H200.", "HSE06 elastic band in our DFT code (261 atoms): 149 s on one H200.", "HSE06 single point with a search for lower states in our DFT code, 3 runs (261 atoms): 61 to 66 s each on one H200.", "HISS single point with a search for lower states in our DFT code, 3 runs (261 atoms): 84 to 121 s each on one H200.", "HISS single point with a search for lower states in our DFT code (260 atoms): 1,857 s on 32 vCPUs (Intel Xeon).", "r²SCAN displacements of hydrogen in our DFT code, 3 runs (261 atoms): 657 to 1,021 s each on 16 vCPUs (Intel Xeon).", "search of the reaction's routes with the learned potential PET-MAD (261 atoms): 714 s on 16 vCPUs (AMD EPYC)."]}